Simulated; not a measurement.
{"formula": "MgCrSiO5", "space_group": "C2/c", "property": "band gap", "method": {"name": "HSE06, without phonons or spin–orbit coupling", "program": "dft", "known_error": "In our tests on 44 magnetic insulators of 3d metals, HSE06 missed the measured gap, mostly an edge of absorption, by 0.7 eV on average, and was usually too wide."}, "notes": ["Whether the gap is direct is judged in the zone of the magnetic cell, which is twice as large as the crystal's primitive cell and folds its bands.", "HSE06 can hold up moments and open a false gap in a compound that is really a metal, as many with one d electron or a mixed valence are.", "The remaining notes are on the crystal's structure and ground state.", "r²SCAN+U can choose the wrong magnetic order, or give one to a crystal that really has none."], "caution": "The crystal's structure or ground state is in some doubt; see the notes after the results.", "values": {"band_gap_eV": 1.59, "gap_type": "indirect", "least_direct_gap_eV": 1.75, "sizes_of_the_largest_moments_within_atomic_spheres_μB": {"Cr": 1.74, "O": 0.11}}, "structure": {"cell": {"a": 6.296, "b": 8.314, "c": 6.816, "beta": 114.25}, "sites": [["Mg", "4e", 0, 0.3288, 0.25], ["Cr", "4a", 0, 0, 0], ["Si", "4e", 0, 0.6787, 0.25], ["O", "4e", 0, 0.0837, 0.25], ["O", "8f", 0.1219, 0.2124, 0.6275], ["O", "8f", 0.181, 0.4484, 0.9172]], "relaxed_in": "r²SCAN+U (U = 1 eV on Cr)", "starting_structure": "a calculated one from the Alexandria database"}, "ground_state": {"method": "r²SCAN+U", "program": "dft", "energy_above_hull_meV_per_atom": 97, "band_gap_eV": 0.24, "magnetic_order": "antiferromagnetic", "kind_of_order_is_decided_in_this_method": false}, "notes_on_the_results": {"notes": ["The remaining notes are on the crystal's structure and ground state.", "The magnetic order is undecided, since the lowest states are too close to rank with confidence.", "The gap depends on the order: in r²SCAN+U and on the same k-points, another state, with a net moment of 2.0 μB per formula unit, has a gap that is 0.13 eV narrower."]}, "run_times": {"this_property": ["HSE06 single point with band energies, 2 runs (32 atoms, 24 k-points, spin-polarised): 88 s (bands at 6 k-points) and 2.0 min (bands at 5 k-points) on 16 vCPUs (AMD EPYC)."]}}